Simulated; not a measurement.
{"formula": "Y5Ru2Au", "space_group": "I4/mcm", "property": "Mössbauer parameters", "of": {"nucleus": "197Au"}, "method": {"name": "r²SCAN", "program": "dft", "known_error": "Those of linear gold(I) were 11 to 38% too small, and those of square-planar gold(III) up to 1.9 mm/s off, most of all where the measured one is near zero."}, "notes": ["Spin–orbit coupling is left out, which can move the gradients at and beside Au. In our tests it moved some heavy elements' by next to nothing, and Bi's in Bi₂Se₃ by over half.", "The line was fitted to shifts from −1.47 to +2.45 mm/s, so one outside that range may be further off."], "structure": {"cell": {"a": 7.582, "c": 13.499}, "sites": [["Y", "4c", 0, 0, 0], ["Y", "16l", 0.1657, 0.6657, 0.1364], ["Ru", "8h", 0.3636, 0.8636, 0], ["Au", "4a", 0, 0, 0.25]], "relaxed_in": "r²SCAN", "starting_structure": "a calculated one from the Alexandria database"}, "values": {"sites": {"Au": {"isomer_shift_mm_per_s": null, "quadrupole_splitting_mm_per_s": -0.69, "Vzz_1e21_V_per_m2": -6.51, "asymmetry": 0, "Vzz_axis": "along c (towards a neighbouring Y)"}}}, "ground_state": {"method": "r²SCAN", "program": "dft", "energy_above_hull_meV_per_atom": 11, "magnetic_order": "none"}, "notes_on_the_results": {"notes": ["The parameters are for atoms at rest. Velocities are for the γ ray of 77.3 keV. The splitting has the sign of eQVzz, for the ground level's tabulated quadrupole moment Q of +547 mb (Stone, IAEA, INDC(NDS)-0833, 2021).", "At Au the isomer shift comes out as +5.79 mm/s.", "At Au, a coarser mesh of k-points changes the quadrupole splitting by 0.04 mm/s.", "By Löwdin's projections in the DFT code, Au's d orbitals hold 9.60 electrons, and dxy + dx²−y² − (dxz + dyz)/2 − dz² is 0.00, with z along the axis of Vzz. These counts move charge from anions to cations, so they compare only between sites with like neighbours, and to about 0.03 electron. A positive imbalance makes Vzz more positive, but uneven p orbitals, which aren't counted, often outweigh it.", "The isomer shift is against a source in Pt, from the density at the nucleus by a straight line that is fitted to the measured shifts of 12 sites. It misses those by nearly a fifth of their range, so the shift isn't given as a value."]}, "run_times": {"this_property": ["r²SCAN single point with electric field gradients (16 atoms, 600 k-points): 2.5 min on 4 vCPUs (Intel Xeon).", "r²SCAN single point with electric field gradients on a coarser k-mesh as a check (16 atoms, 245 k-points): 48 s on 4 vCPUs (Intel Xeon).", "r²SCAN single point (16 atoms, 245 k-points): 60 s on 4 vCPUs (Intel Xeon).", "Together these used 17 vCPU-minutes."]}}